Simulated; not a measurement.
{"formula": "RbMgSbS3", "space_group": "P2_1/m", "property": "relaxed structure and formation energy", "method": {"name": "r²SCAN+rVV10", "program": "dft"}, "notes": ["The values with spin–orbit coupling rest on a further run, with no atom moved. All the others leave it out.", "The hull is built from a list of measured and predicted phases of these elements, in the same method. Most of those were relaxed by a learned potential and then loosely by DFT, which in a few left the potential's cell as it was.", "A label such as S1 counts that element's sites, in the structure's order.", "The formation energy is relative to bcc Rb, hcp Mg, rhombohedral Sb and orthorhombic S₈.", "Our list of phases has no other structure of this formula, so none was compared.", "The gap in r²SCAN+rVV10 is typically 20 to 30% too narrow, by our tests."], "structure": {"cell": {"a": 9.208, "b": 4.039, "c": 9.681, "beta": 102.3}, "sites": [["Rb", "2e", 0.1678, 0.25, 0.2091], ["Mg", "2e", 0.1016, 0.25, 0.5971], ["Sb", "2e", 0.644, 0.25, 0.1386], ["S", "2e", 0.1575, 0.25, 0.8578], ["S", "2e", 0.5799, 0.25, 0.8812], ["S", "2e", 0.8273, 0.25, 0.5097]], "relaxed_in": "r²SCAN+rVV10", "before_relaxation": {"source": "a calculated one from the Alexandria database", "space_group": "P2_1/m", "cell": {"a": 9.484, "b": 4.087, "c": 9.801, "beta": 103.64}, "sites": [["Rb", "2e", 0.1787, 0.25, 0.2145], ["Mg", "2e", 0.1001, 0.25, 0.5987], ["Sb", "2e", 0.646, 0.25, 0.1358], ["S", "2e", 0.1605, 0.25, 0.8588], ["S", "2e", 0.573, 0.25, 0.8772], ["S", "2e", 0.8304, 0.25, 0.5067]]}}, "values": {"formation_energy_eV_per_atom": -1.064, "energy_above_hull_meV_per_atom": 84, "cohesive_energy_eV_per_atom": 3.51, "band_gap_eV": 1.95, "gap_is_direct": false, "least_direct_gap_eV": 2.15, "density_g_per_cm3": 3.09, "volume_Å3_per_atom": 29.32, "magnetic_order": "none", "formation_energy_with_spin_orbit_eV_per_atom": -1.06, "band_gap_with_spin_orbit_eV": 1.89, "least_direct_gap_with_spin_orbit_eV": 2.08, "dimensions_of_bonding": 3, "is_polar": false, "nearest_neighbours_Å": {"Mg–S": 2.42, "Sb–S": 2.44, "Rb–S": 3.33}, "neighbours": {"Rb": "7 S (2 at 3.33, 3 at 3.38 and 2 at 3.56 Å)", "Mg": "4 S (2 at 2.42, 1 at 2.47 and 1 at 2.49 Å) [MgS₄ tetrahedron, angles 102 to 115°]", "Sb": "5 S (1 at 2.44, 2 at 2.72 and 2 at 2.86 Å) [SbS₅ square pyramid]", "S1": "1 Mg at 2.47 Å, 2 Sb at 2.72 Å and 3 Rb (1 at 3.38 and 2 at 3.56 Å)", "S2": "3 Sb (1 at 2.44 and 2 at 2.86 Å) and 2 Rb at 3.33 Å", "S3": "3 Mg (2 at 2.42 and 1 at 2.49 Å) and 2 Rb at 3.38 Å"}, "shortest_distances_of_other_pairs_Å": {"Mg–Mg": 3.1, "Mg–Sb": 3.68, "Sb–Sb": 3.91, "Rb–Mg": 3.93}, "lowest_mixture_of_other_formulas": [{"formula": "RbSbS2", "space_group": "P-1", "share_of_atoms": 0.667, "formation_energy_eV_per_atom": -0.873, "structure_is_from": "the Materials Project"}, {"formula": "MgS", "space_group": "Fm-3m", "share_of_atoms": 0.333, "formation_energy_eV_per_atom": -1.699, "structure_is_from": "the Materials Project"}], "energy_above_that_mixture_meV_per_atom": 84}, "notes_on_the_results": {"notes": ["DFT reaches this structure both by itself and after a learned potential has taken the relaxation's first steps. No distortion of lower symmetry was looked for, except any that an order of spins or orbitals brings, so the crystal may be unstable against one.", "Through its 4 S, Mg shares edges with 2 Mg, and corners with 2 Mg (Mg–S–Mg 113°) and 2 Sb. Through its 5 S, Sb shares edges with 4 Sb, and corners with 2 Mg. That count leaves out Rb.", "The strongest bonds, judged by their lengths, form a three-dimensional network, which would be layers without the Sb–S bonds of 2.86 Å or more.", "No moments survive from a start with parallel spins.", "The band gap is indirect, from a point near k = (0, 0.2, 0) to the zone-boundary point k = (0.5, 0, 0). The least direct gap lies at a point near k = (0.4, 0, 0.06). Here k is in the reciprocal axes of the conventional cell."], "on_the_method": {"known_error": "On compounds with a large volume per atom in our tests, it missed measured formation enthalpies by 0.06 eV per atom and volumes by 1.7% on average. Its competing phases and elements may have used any of our builds. Put on one zero, their energies agreed within 0.13 meV per atom in nine of ten, but about one magnetic run in fifty ended in another state."}}, "run_times": {"relaxation_and_ground_state": ["The learned potential PET-MAD, first guess at the structure, which DFT may not use (12 atoms): 7 s on 4 vCPUs (AMD EPYC).", "r²SCAN+rVV10 single point, 3 runs (12 atoms): from 10 s (18 k-points) to 21 s (24 k-points, spin-polarised) on 4 vCPUs (Intel Xeon), summing to 46 s.", "r²SCAN+rVV10 single point (12 atoms, 120 k-points): 7 s on 16 vCPUs (Intel Xeon).", "r²SCAN+rVV10 relaxation (12 atoms, 24 k-points, 8 steps): 7 s on 16 vCPUs (Intel Xeon).", "r²SCAN+rVV10 relaxation (12 atoms, 16 k-points, 8 steps): 24 s on 4 vCPUs (Intel Xeon).", "r²SCAN+rVV10 single point with band energies, 3 runs (12 atoms, 24 k-points): from 5 s (bands at 33 k-points) to 13 s (bands at 36 k-points) on 16 vCPUs (Intel Xeon), summing to 27 s.", "r²SCAN+rVV10+SOC single point with band energies (12 atoms, 18 k-points, bands at 16 k-points): 7 s on 16 vCPUs (AMD EPYC).", "Together these used 18 vCPU-minutes."]}}